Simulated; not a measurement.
{"formula": "Cu3AsSe2S2", "space_group": "C2", "property": "band gap", "method": {"name": "HSE06, without phonons or spin–orbit coupling, but for the values that name the coupling", "program": "dft", "known_error": "In our tests on 80 compounds of Cu or Ag, HSE06 missed the measured gap by 0.35 eV on average, and was usually too narrow."}, "notes": ["The change that spin–orbit coupling makes to the gap is from HSE06 made self-consistent with it.", "Coordinates of k are in the reciprocal axes of the conventional cell.", "The remaining notes are on the crystal's structure and ground state.", "r²SCAN puts Cu's and Ag's filled d levels too high, so such a compound's gap is typically 0.6 to 1.1 eV too narrow, and can close."], "structure": {"cell": {"a": 12.012, "b": 5.402, "c": 5.421, "beta": 116.32}, "sites": [["Cu", "2a", 0, 0, 0], ["Cu", "4c", 0.2502, 0.4807, 0.2779], ["As", "2b", 0, 0.4658, 0.5], ["Se", "4c", 0.1302, 0.7299, 0.8806], ["S", "4c", 0.1252, 0.2283, 0.3742]], "relaxed_in": "r²SCAN", "starting_structure": "a calculated one from the Open Quantum Materials Database"}, "values": {"band_gap_eV": 0.25, "gap_type": "indirect", "valence_top_at": "Γ", "conduction_bottom_at": "zone-boundary point k = (0.5, 0.5, −0.5)", "least_direct_gap_eV": 0.37, "least_direct_gap_at": "Γ", "band_gap_with_spin_orbit_eV": 0.23, "valence_top_with_spin_orbit_at": "near k = (0.06, 0, −0.03)", "least_direct_gap_with_spin_orbit_eV": 0.36}, "ground_state": {"method": "r²SCAN", "program": "dft", "energy_above_hull_meV_per_atom": 24, "band_gap_eV": 0.0, "magnetic_order": "none"}, "run_times": {"this_property": ["HSE06 single point with band energies, 6 runs (8 atoms): from 26 s (75 k-points, bands at 5 k-points) to 63 s (5×5×5 k-mesh, bands at 4 k-points) on 16 vCPUs (AMD EPYC), summing to 4.2 min.", "HSE06 single point, 2 runs (8 atoms): 55 s (75 k-points) and 78 s (5×5×5 k-mesh) on 16 vCPUs (AMD EPYC).", "r²SCAN+SOC single point with band energies (8 atoms, 200 k-points, with a search for the band edges over many further k-points): 30 s on 16 vCPUs (AMD EPYC).", "HSE06+SOC single point with band energies, 3 runs (8 atoms, 75 k-points): from 5.8 min to 6.5 min (both of those: bands at 5 k-points) on 16 vCPUs (AMD EPYC), summing to 18 min.", "Together these used 6.8 vCPU-hours."]}}